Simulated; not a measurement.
{"material": "amorphous SiO₂/largely crystalline HfO₂ with an oxide layer of 50% Ga and 50% Ti", "family": "dipole layers between amorphous silica and largely crystalline hafnia", "design": {"dopant": "Ga", "codopant": "Ti", "share": 50}, "added_cations_1e14_per_cm2": {"Ga": 3.63, "Ti": 3.63}, "method": "Learned potentials made this structure. NEP89 quenched the two films, and PET-MAD relaxed them, and then, with every mass set to 25 u, melted the middle of the stack at 5000 K, held it at 3200 K for 4.5 ps, cooled it to 1400 K in 9 ps and then to 100 K, and relaxed it. r²SCAN at 500 eV (PAW, Γ point, dipole correction) then relaxed it for up to 12 steps, towards 0.12 eV/Å. Atoms tagged 0 stayed where the potentials put them, and those tagged 2 moved as one body. The undoped stacks' and crystalline oxides' values were calculated beforehand in the DFT code, with the same PAW files. A threshold shift is the vacuum step of a blank, which is the same stack with a layer of HfO₂, less this stack's.", "check_against_measurements": "This method missed its check: for six elements, differences between mean shifts were 0.32 V off, where 0.25 was allowed and predicting no change gives 0.44. That supports a large change's direction, and not its size. The other quantities are unchecked. No measured shift was compared for Ga. Measured with Ti alone, in other stacks: about +0.25 V for 1 nm of its oxide (Maeng et al., Applied Physics Letters 96, 082905, 2010).", "limits": "There is no silicon channel, gate metal or fixed charge, and the layer was put at the interface by hand. The potentials have no explicit long-range electrostatics. PET-MAD's energies favour large dipoles more than r²SCAN's do, so it probably exaggerates differences between layers. The slab's free faces can set its gap. The melt's height is fixed by an assumed volume for each oxide, which the added thickness mostly repeats.", "note": "This is one small glass. Its step scatters from glass to glass by 0.6 to 1.2 V, depending on the layer, so only the mean of many is a prediction. A state's shares are as the DFT code divides it among the atoms, and another division would give other shares.", "zero_of_the_shifts": "The blank only adds HfO₂ to HfO₂, which should shift nothing, yet its vacuum step lies 0.26 ± 0.05 V from that of the stack with no layer, for an unknown cause. So the zero of these shifts is unsure by about that much, and those from the blank were mostly more negative than the measured ones.", "threshold_shift_of_all_cells_V": {"mean": 0.102, "standard_error": 0.063, "cells": 127, "mean_from_the_stack_with_no_layer": 0.364}, "r2SCAN": {"vacuum_step_hafnia_less_silica_eV": -3.025, "slab_gap_eV": 3.002, "highest_filled_state_shares": {"O": 0.95, "Si": 0.03, "Hf": 0.0, "Ti": 0.0, "Ga": 0.01}, "lowest_empty_state_shares": {"O": 0.23, "Si": 0.0, "Hf": 0.11, "Ti": 0.66, "Ga": 0.0}, "threshold_shift_V": 1.12, "largest_force_left_eV_per_angstrom": 0.115, "dopants": {"Ga": {"effective_coordination_number": 4.05, "oxygen_bond_angstrom": 1.849, "share_of_its_oxygens_on_Si": 0.43, "share_of_its_oxygens_on_Hf": 0.5}, "Ti": {"effective_coordination_number": 4.34, "oxygen_bond_angstrom": 1.875, "share_of_its_oxygens_on_Si": 0.28, "share_of_its_oxygens_on_Hf": 0.72}}, "Si_O_Si_bridges": 42, "oxygens_on_one_Si": 12, "O_O_bonds": 0}, "structure_from_the_learned_potentials": {"cell_angstrom": [10.5, 10.5, 29.0], "elements": "O O O O O Si O Si O O O O Si O Si O Si O Si O O O O Si O Si Si Si O Si O O O Si O Si Si O Si Si O O Si O O Si O Si O O O O O O O Si Si O O O O Si O O O O O O Si O O Si O Hf O O O O Hf Hf O O Hf O O Hf O O Hf O Hf O O O O O Hf O Hf O O O O O O O Hf O O O Hf Hf Hf O O Hf O Hf Hf O O O Hf Hf Hf O O O O O O Hf Hf Hf O O Hf O O O O O O Hf Ti O O Ti O O Ti Ti O O O O O Ga O Ga O O Ga Ga O O", "tags": "0001011101010110011000000001011011100000001011011100110001011111101111011222212112112211212122221211222212212112211212122211112221121112111112121111111111111111111111", "positions_angstrom": [[1.98, 3.914, 8.07], [7.871, 2.614, 8.187], [5.545, 5.747, 6.692], [5.076, 9.466, 12.538], [4.013, 0.08, 6.111], [1.435, 1.79, 12.221], [3.36, 4.943, 10.585], [1.907, 4.794, 11.315], [9.98, 6.447, 5.31], [5.842, 4.02, 15.083], [4.756, 4.007, 8.459], [5.036, 8.009, 10.409], [0.583, 4.335, 8.799], [7.078, 9.642, 9.904], [4.062, 8.835, 11.416], [0.914, 9.46, 9.049], [7.845, 2.907, 6.572], [1.522, 3.25, 11.57], [2.021, 0.013, 9.708], [8.814, 4.104, 6.051], [8.344, 1.584, 5.737], [6.611, 7.559, 8.369], [1.002, 4.284, 5.656], [5.262, 9.753, 6.728], [1.362, 9.98, 6.535], [8.335, 0.04, 6.259], [10.143, 5.045, 6.15], [4.457, 4.677, 14.468], [5.351, 8.254, 6.104], [7.444, 4.64, 11.314], [0.424, 1.89, 13.54], [2.798, 0.661, 8.363], [7.232, 7.913, 12.964], [8.241, 10.165, 10.903], [3.919, 3.713, 13.298], [9.176, 7.733, 5.948], [5.084, 4.227, 6.89], [10.095, 8.07, 7.245], [2.203, 3.553, 6.482], [0.196, 9.522, 7.6], [6.27, 3.27, 6.322], [4.989, 9.603, 8.314], [4.238, 2.316, 12.523], [9.394, 0.018, 7.514], [8.855, 0.988, 10.202], [4.64, 4.074, 10.104], [2.123, 1.965, 6.176], [6.583, 9.37, 13.107], [3.375, 4.806, 15.682], [8.273, 3.437, 10.647], [6.756, 10.362, 6.599], [8.835, 9.25, 5.33], [9.252, 8.93, 11.22], [5.491, 1.647, 13.229], [10.26, 2.956, 8.972], [2.582, 0.539, 6.764], [6.294, 7.138, 6.821], [3.263, 9.886, 10.508], [7.734, 7.048, 6.14], [6.0, 4.785, 10.621], [9.789, 6.801, 13.481], [7.305, 3.777, 14.411], [8.265, 6.011, 11.126], [7.525, 10.471, 12.35], [1.198, 0.847, 10.871], [10.331, 5.324, 7.752], [4.517, 2.649, 10.928], [0.83, 5.192, 10.142], [8.812, 2.452, 9.505], [7.315, 4.295, 12.9], [3.7, 4.014, 6.073], [5.94, 8.704, 9.28], [1.037, 4.807, 18.605], [1.849, 7.412, 22.163], [5.346, 0.729, 23.69], [0.098, 1.043, 21.864], [5.346, 3.536, 23.628], [0.088, 8.65, 18.282], [8.85, 2.162, 22.158], [3.434, 8.77, 19.551], [7.207, 10.389, 17.826], [1.846, 0.73, 23.685], [3.74, 3.599, 19.584], [1.903, 7.368, 14.771], [5.35, 8.79, 23.636], [5.35, 7.413, 22.167], [8.488, 4.481, 15.296], [1.912, 2.649, 19.995], [3.6, 10.078, 23.262], [4.153, 8.454, 15.324], [0.1, 10.08, 23.26], [9.41, 6.4, 17.183], [3.598, 1.044, 21.87], [8.849, 5.977, 23.688], [5.344, 5.976, 23.69], [7.103, 8.821, 21.685], [0.027, 6.709, 18.797], [0.098, 6.296, 21.868], [10.294, 2.567, 15.37], [5.445, 4.905, 19.946], [1.847, 5.976, 23.683], [3.598, 6.296, 21.868], [1.845, 3.537, 23.623], [7.098, 6.297, 21.875], [7.205, 2.474, 18.039], [3.592, 3.566, 21.673], [0.096, 4.826, 23.252], [3.942, 7.79, 17.791], [0.098, 8.817, 21.682], [6.877, 5.1, 17.84], [10.494, 3.3, 19.439], [3.595, 4.826, 23.254], [5.347, 2.162, 22.161], [8.732, 2.42, 20.067], [8.702, 10.317, 19.679], [7.1, 10.079, 23.266], [5.362, 7.657, 20.019], [1.847, 2.161, 22.154], [7.298, 8.852, 19.404], [1.852, 8.788, 23.632], [8.847, 3.538, 23.626], [0.094, 3.567, 21.669], [2.038, 1.042, 17.836], [5.471, 9.188, 16.573], [0.136, 9.778, 19.797], [8.82, 7.626, 19.972], [7.097, 3.57, 21.675], [7.099, 1.047, 21.876], [8.85, 8.789, 23.64], [9.027, 4.912, 19.402], [3.723, 2.16, 18.106], [7.097, 4.827, 23.259], [7.233, 3.872, 19.608], [5.588, 1.3, 18.184], [6.58, 7.855, 17.692], [8.853, 0.73, 23.687], [5.279, 6.271, 18.439], [3.623, 5.039, 18.21], [5.414, 2.362, 20.008], [6.554, 9.758, 14.725], [9.58, 3.26, 17.486], [3.607, 8.82, 21.68], [0.128, 1.179, 18.748], [8.85, 7.416, 22.168], [8.596, 4.872, 17.114], [2.926, 1.378, 12.733], [4.95, 9.988, 18.76], [8.789, 7.395, 12.168], [4.768, 6.135, 13.91], [3.018, 7.963, 12.215], [1.978, 4.982, 16.848], [8.725, 1.179, 18.004], [2.377, 9.876, 16.942], [5.241, 0.786, 16.261], [9.404, 0.979, 16.392], [7.753, 2.229, 14.683], [1.413, 2.343, 16.475], [6.281, 1.137, 14.739], [2.144, 10.32, 19.647], [0.769, 6.028, 14.132], [1.775, 5.583, 12.687], [0.667, 4.644, 15.439], [2.491, 8.141, 16.369], [3.504, 7.404, 13.827], [1.802, 7.57, 20.03], [1.587, 6.708, 17.222]]}, "structure_after_r2SCAN": {"cell_angstrom": [10.5, 10.5, 29.0], "elements": "O O O O O Si O Si O O O O Si O Si O Si O Si O O O O Si O Si Si Si O Si O O O Si O Si Si O Si Si O O Si O O Si O Si O O O O O O O Si Si O O O O Si O O O O O O Si O O Si O Hf O O O O Hf Hf O O Hf O O Hf O O Hf O Hf O O O O O Hf O Hf O O O O O O O Hf O O O Hf Hf Hf O O Hf O Hf Hf O O O Hf Hf Hf O O O O O O Hf Hf Hf O O Hf O O O O O O Hf Ti O O Ti O O Ti Ti O O O O O Ga O Ga O O Ga Ga O O", "tags": "0001011101010110011000000001011011100000001011011100110001011111101111011222212112112211212122221211222212212112211212122211112221121112111112121111111111111111111111", "positions_angstrom": [[1.98, 3.914, 8.07], [7.871, 2.614, 8.187], [5.545, 5.747, 6.692], [5.137, 9.459, 12.447], [4.013, 0.08, 6.111], [1.549, 1.812, 12.12], [3.45, 5.03, 10.557], [1.998, 4.821, 11.246], [9.98, 6.447, 5.31], [6.014, 4.084, 14.985], [4.756, 4.007, 8.459], [5.048, 7.992, 10.368], [0.583, 4.335, 8.799], [7.092, 9.646, 9.859], [4.084, 8.851, 11.338], [0.914, 9.46, 9.049], [7.845, 2.907, 6.572], [1.713, 3.255, 11.458], [2.03, 0.01, 9.678], [8.814, 4.104, 6.051], [8.344, 1.584, 5.737], [6.611, 7.559, 8.369], [1.002, 4.284, 5.656], [5.262, 9.753, 6.728], [1.362, 9.98, 6.535], [8.335, 0.04, 6.259], [10.143, 5.045, 6.15], [4.644, 4.708, 14.305], [5.351, 8.254, 6.104], [7.521, 4.643, 11.21], [0.531, 1.979, 13.412], [2.798, 0.661, 8.363], [7.276, 7.846, 12.719], [8.316, 10.13, 10.785], [4.035, 3.658, 13.264], [9.176, 7.733, 5.948], [5.084, 4.227, 6.89], [10.095, 8.07, 7.245], [2.203, 3.553, 6.482], [0.196, 9.522, 7.6], [6.27, 3.27, 6.322], [4.989, 9.603, 8.314], [4.328, 2.295, 12.425], [9.394, 0.018, 7.514], [8.935, 0.947, 10.116], [4.694, 4.116, 10.072], [2.123, 1.965, 6.176], [6.668, 9.309, 12.92], [3.569, 4.981, 15.501], [8.268, 3.339, 10.664], [6.756, 10.362, 6.599], [8.835, 9.25, 5.33], [9.328, 8.889, 11.048], [5.626, 1.628, 13.042], [10.26, 2.956, 8.972], [2.582, 0.539, 6.764], [6.294, 7.138, 6.821], [3.291, 9.926, 10.477], [7.734, 7.048, 6.14], [6.066, 4.818, 10.57], [9.848, 6.848, 13.342], [7.461, 3.812, 14.285], [8.409, 5.955, 10.921], [7.641, 10.433, 12.254], [1.215, 0.857, 10.831], [10.331, 5.324, 7.752], [4.565, 2.677, 10.852], [0.861, 5.204, 10.136], [8.826, 2.422, 9.474], [7.422, 4.41, 12.816], [3.7, 4.014, 6.073], [5.947, 8.708, 9.253], [1.234, 4.976, 18.37], [2.098, 7.551, 21.872], [5.596, 0.868, 23.4], [0.348, 1.182, 21.574], [5.595, 3.675, 23.338], [0.351, 8.847, 18.022], [9.099, 2.301, 21.867], [3.658, 8.93, 19.256], [7.45, 10.49, 17.514], [2.096, 0.869, 23.395], [4.002, 3.718, 19.303], [2.017, 7.465, 14.608], [5.6, 8.928, 23.346], [5.599, 7.552, 21.876], [8.721, 4.467, 15.11], [2.163, 2.772, 19.682], [3.849, 10.217, 22.971], [4.338, 8.429, 15.07], [0.35, 10.219, 22.97], [9.656, 6.579, 16.93], [3.848, 1.183, 21.58], [9.099, 6.116, 23.397], [5.594, 6.115, 23.4], [7.352, 8.96, 21.395], [0.25, 6.903, 18.562], [0.348, 6.435, 21.578], [10.453, 2.691, 15.2], [5.701, 5.004, 19.672], [2.097, 6.115, 23.393], [3.848, 6.436, 21.577], [2.094, 3.676, 23.332], [7.348, 6.436, 21.584], [7.411, 2.562, 17.768], [3.842, 3.705, 21.382], [0.346, 4.964, 22.962], [4.229, 7.922, 17.552], [0.348, 8.956, 21.392], [7.133, 5.221, 17.568], [10.728, 3.427, 19.156], [3.844, 4.965, 22.964], [5.597, 2.301, 21.871], [8.972, 2.546, 19.792], [8.91, 10.466, 19.402], [7.349, 10.218, 22.976], [5.605, 7.727, 19.762], [2.097, 2.3, 21.864], [7.472, 9.022, 19.102], [2.101, 8.926, 23.341], [9.097, 3.677, 23.336], [0.343, 3.706, 21.379], [2.299, 1.2, 17.619], [5.645, 9.226, 16.292], [0.353, 9.963, 19.542], [9.066, 7.778, 19.696], [7.346, 3.71, 21.385], [7.348, 1.186, 21.586], [9.1, 8.928, 23.349], [9.244, 5.033, 19.1], [3.994, 2.282, 17.832], [7.346, 4.966, 22.969], [7.46, 3.971, 19.314], [5.833, 1.359, 17.935], [6.812, 7.959, 17.431], [9.103, 0.869, 23.397], [5.528, 6.388, 18.188], [3.84, 5.189, 18.0], [5.674, 2.482, 19.734], [6.728, 9.718, 14.536], [9.799, 3.357, 17.259], [3.857, 8.959, 21.39], [0.367, 1.318, 18.494], [9.099, 7.555, 21.877], [8.868, 5.032, 16.899], [3.021, 1.357, 12.656], [5.362, 10.091, 18.765], [8.867, 7.357, 11.969], [4.94, 6.124, 13.638], [3.016, 7.979, 12.103], [2.18, 5.182, 16.652], [8.945, 1.292, 17.755], [2.849, 9.977, 16.866], [5.415, 0.797, 16.037], [9.63, 1.062, 16.163], [7.892, 2.257, 14.503], [1.621, 2.406, 16.237], [6.481, 1.113, 14.498], [2.374, 10.478, 19.439], [0.846, 6.15, 14.005], [1.887, 5.568, 12.652], [0.823, 4.79, 15.355], [2.715, 8.279, 16.132], [3.611, 7.329, 13.634], [2.063, 7.696, 19.764], [1.836, 6.911, 17.062]]}, "run_times": ["melt and quench of 2 cells with the learned potential PET-MAD, 64 runs (166 atoms): 3,446 to 5,649 s each on 4 vCPUs (AMD EPYC).", "r²SCAN relaxation, 128 runs (166 atoms): 92 to 744 s each on 16 vCPUs (AMD EPYC, Intel Xeon).", "HSE06 single point, 4 runs (166 atoms): 446 to 1,304 s each on 16 vCPUs (AMD EPYC, Intel Xeon)."]}